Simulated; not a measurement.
{"material": "amorphous SiO₂/largely crystalline HfO₂ with an oxide layer of 75% Be and 25% Tb", "family": "dipole layers between amorphous silica and largely crystalline hafnia", "design": {"dopant": "Be", "codopant": "Tb", "share": 25}, "added_cations_1e14_per_cm2": {"Be": 5.44, "Tb": 1.81}, "method": "Learned potentials made this structure. NEP89 quenched the two films, and PET-MAD relaxed them, and then, with every mass set to 25 u, melted the middle of the stack at 5000 K, held it at 3200 K for 4.5 ps, cooled it to 1400 K in 9 ps and then to 100 K, and relaxed it. r²SCAN in our DFT code at 500 eV (PAW, Γ point, dipole correction) then relaxed it for up to 12 steps, towards 0.12 eV/Å. Atoms tagged 0 stayed where the potentials put them, and those tagged 2 moved as one body. The undoped stacks' and crystalline oxides' values were calculated beforehand in our DFT code, with the same PAW files. A threshold shift is the vacuum step of a blank, which is the same stack with a layer of HfO₂, less this stack's. The learned potential is poor for open 4f shells, so it melted Y in place of Tb, and only the DFT relaxation tells the two apart. There Tb is trivalent, with its 4f electrons held in the core, so their levels are left out of the gap.", "check_against_measurements": "This method missed its check: for six elements, differences between mean shifts were 0.32 V off, where 0.25 was allowed and predicting no change gives 0.44. That supports a large change's direction, and not its size. The other quantities are unchecked. No measured shift was compared for Be. No measured shift was compared for Tb.", "limits": "There is no silicon channel, gate metal or fixed charge, and the layer was put at the interface by hand. The potentials have no explicit long-range electrostatics. PET-MAD's energies favour large dipoles more than r²SCAN's do, so it probably exaggerates differences between layers. The slab's free faces can set its gap. The melt's height is fixed by an assumed volume for each oxide, which the added thickness mostly repeats.", "note": "This is one small glass. Its step scatters from glass to glass by 0.6 to 1.2 V, depending on the layer, so only the mean of many is a prediction. A state's shares are as our DFT code divides it among the atoms, and another division would give other shares.", "caution": "Some of these results are doubtful; see the notes after them.", "zero_of_the_shifts": "The blank only adds HfO₂ to HfO₂, which should shift nothing, yet its vacuum step lies 0.26 ± 0.05 V from that of the stack with no layer, for an unknown cause. So the zero of these shifts is unsure by about that much, and those from the blank were mostly more negative than the measured ones. This layer's mean shift is negative from the blank and positive from the stack with no layer, so the calculation doesn't show which way it moves a threshold.", "threshold_shift_of_all_cells_V": {"mean": -0.131, "standard_error": 0.073, "cells": 128, "mean_from_the_stack_with_no_layer": 0.133}, "r2SCAN": {"vacuum_step_hafnia_less_silica_eV": -1.48, "slab_gap_eV": 4.049, "highest_filled_state_shares": {"O": 0.95, "Si": 0.0, "Hf": 0.03, "Be": 0.01, "Tb": 0.0}, "lowest_empty_state_shares": {"O": 0.43, "Si": 0.0, "Hf": 0.56, "Be": 0.0, "Tb": 0.01}, "threshold_shift_V": -0.444, "largest_force_left_eV_per_angstrom": 0.422, "dopants": {"Be": {"effective_coordination_number": 3.26, "oxygen_bond_angstrom": 1.602, "share_of_its_oxygens_on_Si": 0.38, "share_of_its_oxygens_on_Hf": 0.62}, "Tb": {"effective_coordination_number": 6.71, "oxygen_bond_angstrom": 2.378, "share_of_its_oxygens_on_Si": 0.54, "share_of_its_oxygens_on_Hf": 0.62}}, "Si_O_Si_bridges": 40, "oxygens_on_one_Si": 16, "O_O_bonds": 0}, "structure_from_the_learned_potentials": {"cell_angstrom": [10.5, 10.5, 28.0], "elements": "O O O O O Si O Si O O O O Si O Si O Si O Si O O O O Si O Si Si Si O Si O O O Si O Si Si O Si Si O O Si O O Si O Si O O O O O O O Si Si O O O O Si O O O O O O Si O O Si O O O O Hf O Hf Hf Hf Hf O O O O O O O Hf O O O O O O Hf O Hf Hf O O O O O O Hf O O O O Hf O Hf O O O Hf O Hf O O O O Hf O O O O O Hf Hf Hf O O Hf Hf O O Hf O Hf Hf Hf O O O Be Be O O Be O Tb Tb Be O Be O O Be", "tags": "11101000101010011001111111101001000111111101001000110011101000000100001011211122222121222121112122121111212211212121222222112212221211111211211211111111111111111", "positions_angstrom": [[3.937, 2.039, 10.155], [2.38, 7.779, 9.928], [6.548, 8.384, 11.622], [7.817, 4.798, 8.008], [1.789, 5.108, 10.515], [1.522, 1.25, 6.258], [5.402, 3.393, 7.752], [4.64, 0.647, 6.389], [5.414, 3.252, 14.111], [2.52, 8.545, 5.438], [4.233, 4.79, 9.78], [1.077, 5.396, 6.738], [4.337, 0.654, 9.468], [9.558, 6.74, 7.97], [8.636, 4.002, 6.852], [9.469, 1.035, 9.404], [2.564, 7.784, 11.528], [3.071, 0.876, 6.144], [10.462, 2.067, 8.611], [3.524, 8.928, 12.108], [1.123, 7.839, 12.292], [7.685, 6.694, 9.937], [0.839, 9.201, 16.797], [0.402, 4.31, 10.569], [8.038, 3.605, 12.829], [10.191, 8.613, 12.423], [8.031, 7.43, 16.016], [1.106, 8.886, 6.155], [0.053, 4.144, 12.125], [4.436, 5.568, 5.756], [0.708, 10.421, 5.695], [0.652, 2.918, 9.8], [4.964, 9.688, 5.755], [10.241, 6.297, 6.55], [1.336, 2.779, 5.652], [6.364, 10.027, 11.653], [3.356, 5.508, 15.44], [9.731, 1.704, 12.006], [3.297, 5.004, 11.075], [9.283, 0.578, 10.96], [3.478, 6.444, 11.85], [9.661, 5.061, 9.898], [2.011, 4.146, 6.284], [10.158, 9.737, 11.246], [1.316, 8.785, 7.782], [4.153, 4.334, 8.236], [10.135, 2.906, 14.319], [5.995, 3.208, 6.227], [0.04, 7.7, 5.772], [4.352, 5.691, 7.377], [9.0, 7.526, 12.148], [10.03, 9.36, 13.88], [7.597, 3.036, 6.121], [9.241, 5.176, 5.883], [3.011, 10.211, 9.327], [9.569, 3.078, 12.845], [7.567, 7.103, 11.5], [9.753, 3.099, 7.593], [5.886, 10.186, 13.207], [5.626, 4.54, 5.362], [3.855, 8.33, 7.676], [4.02, 8.399, 6.047], [4.667, 7.1, 5.311], [5.421, 1.825, 5.623], [1.115, 1.322, 7.803], [5.373, 10.396, 10.465], [2.792, 3.655, 7.638], [5.012, 0.698, 7.973], [2.661, 8.774, 8.699], [3.067, 4.83, 5.242], [3.612, 3.829, 12.164], [8.626, 5.834, 8.938], [7.338, 6.658, 17.314], [3.246, 9.835, 14.398], [2.253, 1.975, 22.756], [4.098, 5.448, 16.94], [2.821, 8.844, 16.038], [9.478, 8.381, 18.972], [7.503, 8.372, 22.329], [2.251, 5.786, 21.234], [0.502, 8.374, 22.332], [0.503, 3.122, 22.331], [7.503, 6.899, 20.941], [9.262, 5.546, 19.186], [0.502, 9.624, 20.747], [3.569, 1.227, 12.745], [0.503, 1.651, 20.942], [5.754, 7.227, 22.755], [0.503, 4.374, 20.749], [7.491, 4.951, 18.493], [9.25, 9.666, 22.703], [7.75, 0.245, 11.308], [3.494, 2.596, 17.919], [6.02, 0.886, 16.533], [9.252, 1.975, 22.755], [8.669, 0.544, 18.789], [4.003, 8.372, 22.332], [7.502, 1.65, 20.941], [6.825, 4.681, 13.928], [5.752, 5.786, 21.233], [3.037, 8.104, 18.073], [5.867, 8.968, 18.05], [3.644, 0.038, 16.916], [0.762, 1.128, 16.029], [2.252, 7.226, 22.758], [8.574, 3.386, 17.764], [5.752, 0.537, 21.231], [9.252, 7.225, 22.757], [5.935, 0.679, 19.039], [7.089, 7.214, 14.737], [4.0, 4.372, 20.75], [0.924, 8.588, 18.778], [7.502, 9.623, 20.746], [4.819, 7.343, 17.782], [4.0, 9.622, 20.748], [8.662, 1.231, 16.158], [2.25, 9.667, 22.706], [2.252, 0.537, 21.232], [0.503, 6.9, 20.942], [9.252, 0.538, 21.23], [5.752, 1.976, 22.756], [5.752, 4.418, 22.708], [5.614, 5.853, 19.1], [4.6, 7.927, 15.857], [7.502, 3.122, 22.332], [4.003, 1.65, 20.942], [6.091, 3.443, 18.333], [4.002, 6.899, 20.945], [7.5, 4.373, 20.748], [2.249, 4.417, 22.708], [7.226, 1.758, 17.841], [9.253, 5.786, 21.233], [7.807, 9.292, 18.697], [2.396, 5.22, 19.151], [2.901, 4.061, 14.918], [9.851, 10.143, 15.692], [4.162, 4.218, 18.634], [9.252, 4.416, 22.705], [8.296, 8.997, 16.509], [9.988, 2.78, 16.259], [5.753, 9.668, 22.705], [2.106, 1.284, 17.59], [0.541, 4.808, 18.554], [4.003, 3.122, 22.333], [0.126, 4.838, 16.406], [0.769, 2.874, 17.941], [2.158, 6.686, 15.551], [5.199, 0.031, 17.694], [3.293, 10.238, 12.897], [6.702, 6.058, 12.396], [9.564, 6.892, 15.68], [4.006, 4.02, 13.771], [1.852, 0.09, 19.077], [4.891, 1.111, 14.622], [5.268, 7.777, 13.601], [3.688, 2.271, 11.643], [4.566, 5.729, 14.289], [0.69, 6.447, 16.345], [0.774, 6.747, 17.876], [8.13, 4.584, 15.407], [9.386, 5.369, 15.639]]}, "structure_after_r2SCAN": {"cell_angstrom": [10.5, 10.5, 28.0], "elements": "O O O O O Si O Si O O O O Si O Si O Si O Si O O O O Si O Si Si Si O Si O O O Si O Si Si O Si Si O O Si O O Si O Si O O O O O O O Si Si O O O O Si O O O O O O Si O O Si O O O O Hf O Hf Hf Hf Hf O O O O O O O Hf O O O O O O Hf O Hf Hf O O O O O O Hf O O O O Hf O Hf O O O Hf O Hf O O O O Hf O O O O O Hf Hf Hf O O Hf Hf O O Hf O Hf Hf Hf O O O Be Be O O Be O Tb Tb Be O Be O O Be", "tags": "11101000101010011001111111101001000111111101001000110011101000000100001011211122222121222121112122121111212211212121222222112212221211111211211211111111111111111", "positions_angstrom": [[3.944, 1.973, 10.174], [2.419, 7.659, 9.826], [6.519, 8.281, 11.588], [7.817, 4.798, 8.008], [1.793, 5.067, 10.581], [1.522, 1.25, 6.258], [5.402, 3.393, 7.752], [4.64, 0.647, 6.389], [5.442, 3.075, 14.094], [2.52, 8.545, 5.438], [4.231, 4.737, 9.788], [1.077, 5.396, 6.738], [4.356, 0.61, 9.466], [9.558, 6.74, 7.97], [8.636, 4.002, 6.852], [9.479, 1.058, 9.443], [2.602, 7.67, 11.418], [3.071, 0.876, 6.144], [10.462, 2.067, 8.611], [3.546, 8.854, 11.91], [1.145, 7.668, 12.142], [7.626, 6.665, 9.879], [1.008, 8.916, 16.644], [0.392, 4.295, 10.565], [7.978, 3.618, 12.908], [10.242, 8.478, 12.256], [8.194, 7.13, 15.809], [1.106, 8.886, 6.155], [-0.019, 4.089, 12.091], [4.436, 5.568, 5.756], [0.708, 10.421, 5.695], [0.664, 2.918, 9.79], [4.964, 9.688, 5.755], [10.241, 6.297, 6.55], [1.336, 2.779, 5.652], [6.402, 9.928, 11.604], [3.452, 5.268, 15.321], [9.658, 1.636, 12.103], [3.311, 4.906, 11.094], [9.331, 0.522, 10.974], [3.529, 6.361, 11.846], [9.674, 5.083, 9.899], [2.011, 4.146, 6.284], [10.269, 9.702, 11.176], [1.316, 8.785, 7.782], [4.153, 4.334, 8.236], [10.024, 3.119, 14.354], [5.995, 3.208, 6.227], [0.04, 7.7, 5.772], [4.352, 5.691, 7.377], [9.0, 7.454, 12.009], [10.132, 9.158, 13.731], [7.597, 3.036, 6.121], [9.241, 5.176, 5.883], [3.014, 10.184, 9.36], [9.488, 3.071, 12.847], [7.532, 7.002, 11.453], [9.753, 3.099, 7.593], [5.914, 10.094, 13.143], [5.626, 4.54, 5.362], [3.855, 8.33, 7.676], [4.02, 8.399, 6.047], [4.667, 7.1, 5.311], [5.421, 1.825, 5.623], [1.115, 1.322, 7.803], [5.436, 10.353, 10.416], [2.792, 3.655, 7.638], [5.012, 0.698, 7.973], [2.661, 8.774, 8.699], [3.067, 4.83, 5.242], [3.604, 3.694, 12.14], [8.626, 5.834, 8.938], [7.562, 6.629, 17.257], [3.436, 9.439, 14.243], [2.474, 1.561, 22.519], [4.249, 5.177, 16.776], [2.973, 8.532, 15.927], [9.688, 7.959, 18.815], [7.724, 7.958, 22.092], [2.472, 5.372, 20.997], [0.724, 7.96, 22.095], [0.724, 2.708, 22.094], [7.724, 6.485, 20.704], [9.4, 5.16, 18.92], [0.723, 9.21, 20.51], [3.557, 1.095, 12.767], [0.724, 1.237, 20.704], [5.975, 6.813, 22.518], [0.724, 3.96, 20.512], [7.728, 4.621, 17.937], [9.472, 9.252, 22.466], [7.827, 0.06, 11.276], [3.78, 2.283, 17.556], [6.3, 0.464, 16.356], [9.473, 1.561, 22.518], [8.865, 0.061, 18.514], [4.224, 7.958, 22.095], [7.723, 1.236, 20.704], [6.726, 4.674, 14.004], [5.973, 5.372, 20.996], [3.169, 7.813, 17.949], [5.986, 8.668, 17.927], [3.867, -0.253, 16.696], [1.033, 0.848, 15.796], [2.473, 6.812, 22.52], [8.871, 2.918, 17.652], [5.972, 0.123, 20.994], [9.473, 6.811, 22.52], [6.085, 0.403, 18.849], [7.136, 6.878, 14.616], [4.221, 3.958, 20.513], [1.12, 8.248, 18.598], [7.723, 9.209, 20.508], [4.956, 7.037, 17.719], [4.222, 9.208, 20.511], [8.906, 0.937, 15.924], [2.471, 9.253, 22.468], [2.473, 0.123, 20.995], [0.724, 6.486, 20.705], [9.474, 0.124, 20.993], [5.973, 1.562, 22.519], [5.973, 4.004, 22.47], [5.866, 5.475, 18.835], [4.734, 7.619, 15.785], [7.723, 2.708, 22.095], [4.224, 1.236, 20.705], [6.327, 3.132, 17.968], [4.223, 6.485, 20.708], [7.721, 3.959, 20.511], [2.47, 4.003, 22.471], [7.446, 1.375, 17.686], [9.474, 5.372, 20.996], [8.011, 8.78, 18.456], [2.626, 4.884, 18.928], [2.948, 3.834, 14.826], [10.04, 9.859, 15.534], [4.405, 3.87, 18.4], [9.473, 4.002, 22.468], [8.513, 8.696, 16.24], [10.257, 2.425, 16.19], [5.974, 9.254, 22.468], [2.349, 0.984, 17.404], [0.735, 4.509, 18.376], [4.224, 2.708, 22.096], [0.197, 4.525, 16.323], [1.075, 2.567, 17.801], [2.255, 6.43, 15.391], [5.43, -0.309, 17.531], [3.391, 10.079, 12.812], [6.688, 5.933, 12.324], [9.674, 6.481, 15.398], [4.029, 3.712, 13.698], [2.085, -0.229, 18.87], [4.947, 0.916, 14.66], [5.216, 7.661, 13.497], [3.673, 2.138, 11.653], [4.656, 5.532, 14.184], [0.756, 6.126, 16.146], [0.947, 6.426, 17.665], [7.932, 4.508, 15.723], [9.46, 4.927, 15.436]]}, "notes_on_the_results": {"known_limit": "Where our DFT code holds a lanthanide's 4f shell in the core, it uses pslibrary's PAW files with an added f projector. That projector was set by agreement with VASP, so a repeat in VASP isn't wholly independent. "}, "run_times": ["melt and quench of 2 cells with the learned potential PET-MAD, 64 runs (161 atoms): 2,638 to 6,477 s each on 4 vCPUs (AMD EPYC, Intel Xeon).", "r²SCAN relaxation in our DFT code, 128 runs (161 atoms): 132 to 972 s each on 16 vCPUs (AMD EPYC, Intel Xeon).", "HSE06 single point in our DFT code, 4 runs (161 atoms): 801 to 875 s each on 16 vCPUs (AMD EPYC, Intel Xeon)."]}